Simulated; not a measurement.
{"formula": "Ca3LaAu4", "space_group": "Im-3m", "property": "Bader charges", "method": {"name": "r²SCAN, with Bader's analysis of the density", "program": "our DFT code", "known_error": "In our tests on over 100 crystals, our DFT code's and VASP's mean charges of an element differed by 0.01 e in the median, and by about 0.3 e at most, in perchlorates, where our DFT code's match a calculation with all the electrons."}, "notes": ["A Bader charge is not an oxidation state: in a salt it's usually smaller, and in an alloy it also counts how the atoms share the space.", "Our own script averages the atoms' charges, and gives any maximum of the density on a bond between two like atoms of a non-metal or metalloid to those atoms.", "Electrons between the atoms, as in an electride, count as an atom's unless the density has a maximum there.", "The values leave out spin–orbit coupling."], "structure": {"cell": {"a": 7.299}, "sites": [["Ca", "6b", 0, 0.5, 0.5], ["La", "2a", 0, 0, 0], ["Au", "8c", 0.25, 0.25, 0.25]], "relaxed_in": "r²SCAN", "starting_structure": "a calculated one from the Alexandria database"}, "values": {"mean_charges_e": {"Ca": 1.39, "La": 1.47, "Au": -1.41}, "mean_basin_volumes_Å3": {"Ca": 13.9, "La": 22.0, "Au": 32.7}}, "ground_state": {"method": "r²SCAN", "program": "our DFT code", "energy_above_hull_meV_per_atom": 37, "magnetic_order": "none"}, "run_times": {"this_property": ["Our DFT code, r²SCAN single point with Bader charges (8 atoms, 8×8×8 k-mesh): 11 s on 4 vCPUs (AMD EPYC)."]}}